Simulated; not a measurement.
{"formula": "Au2Al", "space_group": "I4/mmm", "property": "plasma frequency and Fermi velocity", "method": {"name": "r²SCAN", "program": "The DFT code and BoltzTraP2 26.3.1", "known_error": "In our tests on 28 metals, its plasma frequencies missed the measured ones by 13% in the median and were mostly too high, most of all in the magnets Fe and FeSn, at 1.7 and 2.6 times the measured."}, "notes": ["BoltzTraP2 interpolated the bands from 338 irreducible k-points. The sums over the Fermi surface are at 300 K, without spin–orbit coupling. The plasma frequency is Drude's, unscreened. All electrons are taken to have one mean free path λ, which isn't calculated. Correlations that make electrons heavier are left out.", "The remaining notes are on the crystal's structure and ground state.", "A real form can lie above another if it is made at high pressure or temperature. DFT can also misrank two forms, as r²SCAN puts rutile above anatase, and hcp Co above bcc."], "structure": {"cell": {"a": 3.336, "c": 8.829}, "sites": [["Au", "4e", 0, 0, 0.3441], ["Al", "2a", 0, 0, 0]], "relaxed_in": "r²SCAN", "starting_structure": "a calculated one from the Materials Project"}, "values": {"plasma_frequency_eV": 7.64, "rms_fermi_velocity_1e5_m_per_s": 12.9, "resistivity_times_mean_free_path_1e-16_ohm_m2": 11.1, "lowest_plasma_frequency_eV": 6.57, "highest_plasma_frequency_eV": 8.11, "resistivity_times_mean_free_path_along_best_axis_1e-16_ohm_m2": 10.0, "resistivity_times_mean_free_path_along_worst_axis_1e-16_ohm_m2": 14.1}, "ground_state": {"method": "r²SCAN", "program": "dft", "energy_above_hull_meV_per_atom": 14, "magnetic_order": "none"}, "notes_on_the_results": {"notes": ["The plasma frequency is 8.11 eV in the ab plane and 6.57 along c, with a root mean square of 7.64.", "The resistivity times λ is 10.0 × 10⁻¹⁶ Ω m² in the ab plane and 14.1 along c, with a harmonic mean of 11.1.", "The remaining notes are on the crystal's structure and ground state.", "The crystal lies 14 meV per atom above another structure of this formula, one built by analogy in space group Cmc2_1."]}, "run_times": {"this_property": ["r²SCAN single point with band energies, 3 runs (3 atoms, 864 k-points): from 3 s (bands at 153 k-points) to 5 s (bands at 338 k-points) on 4 vCPUs (AMD EPYC), summing to 12 s.", "BoltzTraP2, band interpolation and Boltzmann transport, 2 runs (3 atoms, 2 bands): 6 s (338 irreducible k-points) and 7 s (153 irreducible k-points) on 4 vCPUs (AMD EPYC).", "Together these used 1.7 vCPU-minutes."]}}